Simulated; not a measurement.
{"film": "fluorosilicate glass (SiOF) with 7% F", "gas": "O₂", "method": "Plane-wave PAW DFT in VASP 6.6.1, at Γ, in fixed periodic cells with one neutral molecule or atom of the gas. The learned potential PET-MAD-S 1.6, with D3, proposed the sites and paths, and chose the optimiser's steps. It knows no spin, so it was shown N₂ in place of O₂. The search can therefore miss places where O₂ takes an electron from the film or reacts with it. Any structure here was then relaxed on r²SCAN+rVV10's own forces, with a cutoff of 400 eV and VASP's standard PAW datasets for most non-metals. Those settings also gave the vibrations, and leave multiple bonds such as N₂'s about 1% too long. Energies are single points at those structures, with more accurate datasets and a cutoff of 600 eV, in r²SCAN+rVV10, rev-vdW-DF2, PBE0-D3(BJ) and r²SCAN. The last lacks long-range dispersion, and any of them may prefer another site or path than the first's. O₂ is held in its triplet. Energies have no zero-point or thermal term, unless they say so.", "cells": "The film is modelled by 5 periodic cells, with no surface, which were chosen from 12 for a low energy and a wide gap. Each was built from chosen groups, with no dangling bond, by Wooten, Winer and Weaire's bond switching on our own rough springs, at a chosen 2.1 g/cm³, so its chemistry is assumed, and a deposited film has more defects. The learned potential PET-MAD-S 1.6 then relaxed each, with or without a brief anneal, and kept whichever of 50 or more local disturbances lowered it, and r²SCAN+rVV10 relaxed it to zero stress. This case tried 5 of them, with their atoms relaxed again in VASP.", "check_against_measurements": "This case has no verdict of its own. r²SCAN+rVV10's medians, with zero-point energy, were compared with measurements by marks that were set beforehand. Plain, melt-quenched amorphous SiO₂ passes, against silica glass. For He, Ne, H₂, O₂, Ar and N₂ the barriers to diffusion are off by 0.11 eV (14%) on average, and the permeabilities, at 200 to 1,000 °C, by a factor of 5. With Kr too, the permeabilities' activation energies are off by 0.16 eV (19%). Ar's barriers are too high, and O₂'s and N₂'s too low. SiO₂ of ordinary density that was built by bond switching is too open: its permeabilities are about 30 times too high, and their activation energies just miss their mark of 25%. A looser set of four barriers to diffusion, whose real films may differ from these cells, is off by 44%, and misses its mark of 35%. He's in amorphous ZrSiO₄ is within 1%, and water's is too low by under 10% in SiO₂ and by about a quarter in porous SiCOH, but H₂'s in hydrogenated carbon is six times too high. Against membranes that probably have pores or defects, with no mark, the activation energies of He and H₂ in SiC:H are six to eight times too high, and in the most methylated SiCOH, He's is about 20% too high and CO₂'s a third of the measured one. So a deposited film may pass a gas far more easily than these cells do.", "known_errors": "These are of the barrier to permeation in r²SCAN+rVV10, with percentages of the values' mean size. A case's cells scatter by 0.42 eV (37%) on average, as a standard deviation, so a median of five is itself rough. In cells of 22 films, nearly all of light elements, eight k-points or single points in a second code (our DFT code) each moved it by under 0.01 eV (under 1%) on average. Relaxing at the final settings moved it by 0.02 eV (1%), mostly through one cell that fell by a fifth. In the learned potential, eight copies of the cell with one molecule lowered it by 0.04 eV (3%) on average, and by up to 0.12 eV, in the 20 that converged. A harder search from another seed gave the same value, to 0.03 eV, in 24 of 28 cells, a lower one in two, a higher one in one, and no path in one. ", "film_alone": {"atoms_in_a_cell": {"Si": 36, "F": 8, "O": 68}, "density_g_per_cm3": 2.19, "median_gap_at_Γ_eV": {"r²SCAN+rVV10": 6.45, "rev-vdW-DF2": 5.65, "PBE0-D3(BJ)": 8.45, "r²SCAN": 6.57}}, "definitions": "A cell's path is the lowest that was found on which the gas can go on without end, in any one direction, through the periodic film. A window is a narrow place between two voids, and a top is a maximum of the energy along a path. The barrier to permeation is the highest top's energy minus the free gas's, and is negative where the whole path lies below that. The barrier to diffusion is that top's energy minus the cell's lowest site's, for a gas that has come to equilibrium among the sites. The gas has to stay whole, with no new covalent bond, though it may bind to a metal's ion, and H₂O, NH₃, HF and H₂ to any cation. Nothing here includes pinholes, cracks, grain boundaries, pores wider than a cell or transport after a reaction, any of which can carry far more in a real film. The potential searched the windows, dropping any hop in which the gas reacts, and it alone shows that a path joins up. DFT converged those of its tops that could be the highest, and their rivals, and then relaxed to both sides of the highest. A ring is a loop of the film's bonds at that top. The gas is followed in straight lines from the top to the minima on both sides, and may cross the smallest ring well before or after the top, which counts only if that ring is still whole. A larger ring is also named if one was found around the gas at the top. A top's lowest vibration is taken for the one along the path, and is left out. The gas's vibrations are harmonic, with the film held. One whose force constant is negative or under 0.05 eV/Å² is listed as soft, and is raised to that wherever it's used. The film's strain energy is that of its atoms as they stand, with the gas taken away, minus the relaxed film's. Two of the film's atoms count as bonded up to 0.33 Å beyond their covalent radii's sum, but not a metal to a metal, Si or Ge, nor two cations that only share an edge. A bond is listed as broken or made only if their distance also changes by more than 0.5 Å.", "cells_with_a_value": 5, "median_barrier_to_permeation_eV": {"r²SCAN+rVV10": 0.28, "rev-vdW-DF2": 0.42, "PBE0-D3(BJ)": 0.48, "r²SCAN": 0.52}, "methods_with_dispersion_agree_on_that": {"on_the_sign": true, "spread_eV": 0.2, "as_a_percent_of_r²SCAN+rVV10's": 71}, "median_barrier_to_diffusion_eV": {"r²SCAN+rVV10": 0.59, "rev-vdW-DF2": 0.69, "PBE0-D3(BJ)": 0.69, "r²SCAN": 0.62}, "r²SCAN+rVV10's_medians_with_the_gas's_zero-point_energy_eV": {"permeation": 0.32, "diffusion": 0.61}, "rough_permeability": {"about": "By transition-state theory at each cell's highest top alone: (kT/h) × (q_top/q_gas) × exp(−E/kT) × L²/(3V) ÷ RT. E is the barrier to permeation with no zero-point energy, L the path's repeat and V the cell's volume. q_top is the partition function of the gas's vibrations there, less the lowest, and q_gas the free ideal gas's in a unit volume, both from the bottoms of their wells. Every method takes r²SCAN+rVV10's vibrations. For a dilute gas, the flux through a film is this times the difference in pressure, divided by the thickness. It leaves out other paths and tops, tunnelling, the film's own motion and any change in the film on heating. It's therefore uncertain by a power of ten at best, and by many where the barrier is high, the film is cold or the cells differ.", "median_log10_of_mol_per_m_s_Pa": {"25 °C": {"r²SCAN+rVV10": -20.6, "rev-vdW-DF2": -23.0, "PBE0-D3(BJ)": -24.0, "r²SCAN": -24.7}, "200 °C": {"r²SCAN+rVV10": -18.5, "rev-vdW-DF2": -20.1, "PBE0-D3(BJ)": -20.7, "r²SCAN": -21.1}, "400 °C": {"r²SCAN+rVV10": -17.4, "rev-vdW-DF2": -18.5, "PBE0-D3(BJ)": -18.9, "r²SCAN": -19.2}, "900 °C": {"r²SCAN+rVV10": -16.1, "rev-vdW-DF2": -16.8, "PBE0-D3(BJ)": -17.0, "r²SCAN": -17.2}}, "r²SCAN+rVV10's_in_each_cell": {"25 °C": [-22.1, -20.6, -27.5, -17.0, -15.2], "200 °C": [-19.5, -18.5, -22.9, -16.2, -15.0], "400 °C": [-18.2, -17.4, -20.5, -15.6, -14.8], "900 °C": [-16.7, -16.1, -17.9, -15.0, -14.5]}}, "by_cell": {"cell 1": {"search": "The potential tried 73 windows and relaxed 23 hops among 17 sites, in 26,483 force calls. The path repeats after 11.6 Å. DFT was run at 1 of its 3 tops, and at 0 of rival paths.", "highest_top": {"energy_above_the_free_gas_eV": {"r²SCAN+rVV10": 0.35, "rev-vdW-DF2": 0.49, "PBE0-D3(BJ)": 0.59, "r²SCAN": 0.59}, "r²SCAN+rVV10": {"it_is": "a converged saddle", "zero-point_energy_above_the_free_gas's_eV": 0.05, "gas's_wavenumbers_per_cm": [150, 180, 180, 250, 1610], "gas's_bonds_Å": [1.226], "nearest_contacts_Å": "O···O 2.57, O···O 2.65, O···O 2.70, O···O 2.75, O···O 2.87, O···O 2.88", "gas's_Bader_charge": -0.03, "gas's_share_of_its_free_spin": 0.98, "from_its_centre_to_the_untouched_film's_nearest_atom_Å": 2.06, "film's_largest_move_Å": "O 0.55", "film's_strain_energy_eV": 0.24, "film's_bonds_changed": "none", "gas's_atoms_from_its_centre_Å": "O -0.59 -0.16 0.08; O 0.59 0.16 -0.08", "film's_atoms_within_4_Å_of_that_centre": "O 0.39 1.28 2.23; O -0.97 1.59 -2.01; O 0.63 -0.51 -2.64; O -0.72 2.79 0.30; O -0.34 -2.59 -1.45; O 2.13 -1.90 -0.89; Si 1.00 -1.97 -2.06; O 1.65 -1.04 2.33; Si 0.53 -0.12 3.03; Si -0.64 0.41 -3.05; O -1.07 -2.81 1.12; Si -0.46 2.59 1.87; O -0.87 -0.92 2.97; Si -1.68 2.61 -0.99; Si -1.89 -1.91 2.20; O -3.03 -1.09 1.39; Si -1.14 -3.46 -0.36; O -3.10 2.03 -0.51; F -1.91 -0.52 -3.18"}}, "barrier_to_diffusion_eV": {"r²SCAN+rVV10": 0.67, "rev-vdW-DF2": 0.76, "PBE0-D3(BJ)": 0.82, "r²SCAN": 0.71}, "the_step_across_that_top_in_r²SCAN+rVV10": {"gas's_move_Å": 5.5, "film's_largest_move_Å": 0.4, "smallest_ring_found_that_the_gas_passes_through": "Si₇O₇", "top_above_the_minima_on_its_two_sides,_at_the_relaxations'_settings_eV": [0.25, 0.67]}}, "cell 2": {"search": "The potential tried 71 windows and relaxed 9 hops among 17 sites, in 14,601 force calls. The path repeats after 11.8 Å. DFT was run at 1 of its 5 tops, and at 0 of rival paths. It found a dip beside the highest, and so searched on beyond that.", "highest_top": {"energy_above_the_free_gas_eV": {"r²SCAN+rVV10": 0.28, "rev-vdW-DF2": 0.42, "PBE0-D3(BJ)": 0.48, "r²SCAN": 0.52}, "r²SCAN+rVV10": {"zero-point_energy_above_the_free_gas's_eV": 0.04, "gas's_wavenumbers_per_cm": [100, 130, 210, 240, 1630], "gas's_bonds_Å": [1.224], "nearest_contacts_Å": "O···O 2.60, O···F 2.67, O···O 2.67, O···O 2.77, O···O 2.84, O···O 2.90", "gas's_Bader_charge": -0.03, "gas's_share_of_its_free_spin": 0.99, "from_its_centre_to_the_untouched_film's_nearest_atom_Å": 2.22, "film's_largest_move_Å": "F 0.63", "film's_strain_energy_eV": 0.27, "film's_bonds_changed": "none", "gas's_atoms_from_its_centre_Å": "O -0.44 -0.39 -0.19; O 0.44 0.39 0.19", "film's_atoms_within_4_Å_of_that_centre": "O -2.02 1.08 1.39; O 1.19 -1.58 -1.83; O -1.33 2.23 -0.87; O -0.62 -0.77 2.62; F 2.59 -1.19 0.28; Si 2.56 -0.95 -1.28; Si -2.11 -0.25 2.28; Si -2.57 1.82 0.08; O 2.66 0.60 -1.65; O -2.90 -1.42 1.48; Si 0.26 -1.75 -3.13; O -3.51 0.82 -0.80; O 2.32 1.19 2.73; O -1.17 -2.38 -2.72; Si -0.74 3.14 -2.04; O 0.01 -0.32 -3.85; O 3.38 2.00 0.42"}}, "barrier_to_diffusion_eV": {"r²SCAN+rVV10": 0.59, "rev-vdW-DF2": 0.69, "PBE0-D3(BJ)": 0.69, "r²SCAN": 0.62}, "the_step_across_that_top_in_r²SCAN+rVV10": {"gas's_move_Å": 4.4, "film's_largest_move_Å": 0.6, "smallest_ring_found_that_the_gas_passes_through": "Si₉O₉", "larger_ring_found_around_the_gas_at_the_top": "Si₁₁O₁₁", "top_above_the_minima_on_its_two_sides,_at_the_relaxations'_settings_eV": [0.59, 0.01]}}, "cell 3": {"search": "The potential tried 74 windows and relaxed 49 hops among 26 sites, in 41,649 force calls. The path repeats after 11.6 Å. DFT was run at 2 of its 6 tops, and at 6 of rival paths.", "highest_top": {"energy_above_the_free_gas_eV": {"r²SCAN+rVV10": 0.68, "rev-vdW-DF2": 0.79, "PBE0-D3(BJ)": 0.89, "r²SCAN": 0.92}, "r²SCAN+rVV10": {"it_is": "a converged saddle", "zero-point_energy_above_the_free_gas's_eV": 0.04, "gas's_wavenumbers_per_cm": [80, 140, 240, 270, 1620], "gas's_bonds_Å": [1.225], "nearest_contacts_Å": "O···F 2.45, O···F 2.47, O···O 2.53, O···O 2.64, O···O 2.80, O···O 2.83", "gas's_Bader_charge": -0.03, "gas's_share_of_its_free_spin": 0.98, "from_its_centre_to_the_untouched_film's_nearest_atom_Å": 1.72, "film's_largest_move_Å": "F 0.81", "film's_strain_energy_eV": 0.54, "film's_bonds_changed": "none", "gas's_atoms_from_its_centre_Å": "O 0.49 -0.09 -0.35; O -0.49 0.09 0.35", "film's_atoms_within_4_Å_of_that_centre": "F -0.89 -0.95 -2.17; F -0.12 -1.72 1.99; O -1.68 1.52 -1.53; O 2.54 0.43 1.05; O 0.78 2.34 1.42; Si -2.12 0.03 -1.98; Si 1.81 1.33 2.14; Si -0.09 -0.77 3.25; O -3.16 -0.61 -0.93; O 1.09 0.33 3.17; O 2.98 -1.30 -0.94; O -1.80 2.77 0.77; Si 3.64 -0.39 0.23; O 1.15 -3.16 -1.51; Si -0.43 3.41 1.33; Si -2.50 2.65 -0.69; O -1.44 0.09 3.41; O -3.35 -0.02 1.66; Si -3.66 -1.11 0.52; O -2.86 -2.47 0.90; O 2.90 2.18 -1.54; O 1.02 1.71 -3.41"}}, "barrier_to_diffusion_eV": {"r²SCAN+rVV10": 0.99, "rev-vdW-DF2": 1.03, "PBE0-D3(BJ)": 1.1, "r²SCAN": 1.02}, "the_step_across_that_top_in_r²SCAN+rVV10": {"gas's_move_Å": 1.4, "film's_largest_move_Å": 0.7, "smallest_ring_found_that_the_gas_passes_through": "Si₉O₉", "top_above_the_minima_on_its_two_sides,_at_the_relaxations'_settings_eV": [0.11, 0.13]}}, "cell 4": {"search": "The potential tried 71 windows and relaxed 9 hops among 21 sites, in 13,365 force calls. The path repeats after 11.8 Å. DFT was run at 2 of its 4 tops, and at 0 of rival paths.", "highest_top": {"energy_above_the_free_gas_eV": {"r²SCAN+rVV10": 0.09, "rev-vdW-DF2": 0.25, "PBE0-D3(BJ)": 0.27, "r²SCAN": 0.33}, "r²SCAN+rVV10": {"it_is": "the highest of a few structures that were relaxed across the path, as no saddle converged near the proposed one", "zero-point_energy_above_the_free_gas's_eV": 0.03, "gas's_wavenumbers_per_cm": [90, 90, 160, 230, 1620], "gas's_bonds_Å": [1.226], "nearest_contacts_Å": "O···O 2.63, O···O 2.66, O···O 2.78, O···O 2.86, O···O 2.96, O···O 2.99", "gas's_Bader_charge": -0.02, "gas's_share_of_its_free_spin": 0.99, "from_its_centre_to_the_untouched_film's_nearest_atom_Å": 2.46, "film's_largest_move_Å": "O 0.29", "film's_strain_energy_eV": 0.13, "film's_bonds_changed": "none", "gas's_atoms_from_its_centre_Å": "O 0.61 0.04 -0.02; O -0.61 -0.04 0.02", "film's_atoms_within_4_Å_of_that_centre": "O 0.67 -0.99 -2.44; O 0.74 0.17 2.63; O 0.46 2.43 1.39; O -0.41 1.42 -2.58; Si -0.12 1.53 2.60; O -0.22 -2.96 -0.95; O -1.67 1.25 2.34; Si -0.51 -0.10 -3.09; Si 1.03 -2.42 -1.76; O 2.30 -2.26 -0.77; O -1.91 -0.75 -2.66; O -2.26 -2.53 0.66; O 0.63 3.31 -1.09; Si -1.01 -3.49 0.34; Si 0.24 3.70 0.42; O -0.03 -3.47 1.60; Si -0.11 2.99 -2.48; O -3.78 -0.93 -0.76"}}, "barrier_to_diffusion_eV": {"r²SCAN+rVV10": 0.36, "rev-vdW-DF2": 0.49, "PBE0-D3(BJ)": 0.48, "r²SCAN": 0.43}, "the_step_across_that_top_in_r²SCAN+rVV10": {"gas's_move_Å": 6.1, "film's_largest_move_Å": 0.3, "smallest_ring_found_that_the_gas_passes_through": "Si₇O₇", "larger_ring_found_around_the_gas_at_the_top": "Si₈O₈", "top_above_the_minima_on_its_two_sides,_at_the_relaxations'_settings_eV": [0.28, 0.36]}}, "cell 5": {"search": "The potential tried 72 windows and relaxed 29 hops among 35 sites, in 18,691 force calls. The path repeats after 17.0 Å. DFT was run at 3 of its 7 tops, and at 0 of rival paths.", "highest_top": {"energy_above_the_free_gas_eV": {"r²SCAN+rVV10": -0.02, "rev-vdW-DF2": 0.16, "PBE0-D3(BJ)": 0.13, "r²SCAN": 0.2}, "r²SCAN+rVV10": {"it_is": "a converged saddle", "zero-point_energy_above_the_free_gas's_eV": 0.04, "gas's_wavenumbers_per_cm": [120, 130, 180, 190, 1630], "gas's_bonds_Å": [1.224], "nearest_contacts_Å": "O···F 2.64, O···O 2.73, O···O 2.82, O···O 2.83, O···O 2.87, O···O 2.88", "gas's_Bader_charge": -0.02, "gas's_share_of_its_free_spin": 0.99, "from_its_centre_to_the_untouched_film's_nearest_atom_Å": 2.51, "film's_largest_move_Å": "O 0.52", "film's_strain_energy_eV": 0.08, "film's_bonds_changed": "none", "gas's_atoms_from_its_centre_Å": "O 0.18 0.44 0.38; O -0.18 -0.44 -0.38", "film's_atoms_within_4_Å_of_that_centre": "F 2.18 -1.55 0.01; O -1.89 -0.75 1.88; O -2.58 1.02 -0.01; O 2.05 1.39 -1.37; O 0.63 -1.19 2.72; Si -2.61 0.66 1.57; O -0.28 1.92 -2.44; Si 1.17 1.24 -2.68; O 0.88 -0.32 -3.05; Si -0.93 -1.60 2.85; O -1.86 1.83 2.40; F -3.06 -2.03 -0.84; Si 3.59 -1.23 -0.62; Si 3.46 1.69 -0.65"}}, "barrier_to_diffusion_eV": {"r²SCAN+rVV10": 0.27, "rev-vdW-DF2": 0.38, "PBE0-D3(BJ)": 0.32, "r²SCAN": 0.3}, "the_step_across_that_top_in_r²SCAN+rVV10": {"gas's_move_Å": 3.3, "film's_largest_move_Å": 0.4, "top_above_the_minima_on_its_two_sides,_at_the_relaxations'_settings_eV": [0.15, 0.04]}}}, "run_times": ["r²SCAN+rVV10 relaxation and vibrations of the free gas, in VASP (2 atoms): 442 s on 16 vCPUs (AMD EPYC).", "single points in r²SCAN+rVV10, then rev-vdW-DF2, then r²SCAN, then PBE0-D3(BJ), in VASP, 16 runs (2 to 114 atoms): 340 to 4,102 s each on 16 vCPUs (AMD EPYC, Intel Xeon).", "r²SCAN+rVV10 relaxation of the film alone, in VASP, 9 runs (112 atoms): 262 to 666 s each on 16 vCPUs (AMD EPYC, Intel Xeon).", "the search for sites and paths with the learned potential PET-MAD-S 1.6, 5 runs (114 atoms): 1,838 to 7,078 s each on 16 vCPUs (AMD EPYC).", "r²SCAN+rVV10 relaxation of the gas at a site, in VASP, 20 runs (114 atoms): 368 to 3,091 s each on 16 vCPUs (AMD EPYC, Intel Xeon).", "r²SCAN+rVV10 search for the saddle at a top, in VASP, 16 runs (114 atoms): 739 to 3,294 s each on 16 vCPUs (AMD EPYC, Intel Xeon).", "r²SCAN+rVV10 relaxations from both sides of the highest top, in VASP, 5 runs (114 atoms): 1,969 to 3,105 s each on 16 vCPUs (AMD EPYC, Intel Xeon).", "single points in r²SCAN+rVV10, in VASP, 10 runs (112 atoms): 213 to 571 s each on 16 vCPUs (AMD EPYC, Intel Xeon).", "r²SCAN+rVV10 vibrations of the gas in the held film, in VASP, 10 runs (114 atoms): 1,146 to 2,228 s each on 16 vCPUs (AMD EPYC, Intel Xeon)."]}